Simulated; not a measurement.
{"formula": "K2TiSe3", "space_group": "C2/c", "property": "effective masses", "method": {"name": "r²SCAN+rVV10 without spin–orbit coupling or phonons, as the bare bands' conductivity masses, averaged over each edge's carriers at 300 K", "program": "The DFT code and BoltzTraP2 26.3.1", "known_error": "In our tests against HSE06 with spin–orbit coupling, r²SCAN's mean masses were 8% off for the electrons of 12 semiconductors and 13% off for the holes of nine, which were mostly too light."}, "notes": ["A carrier's mass is the harmonic mean over directions.", "The distance to the next band is the least at one k-point, among the states within 0.1 eV of the edge.", "Coordinates of k are in the reciprocal axes of the conventional cell.", "The remaining notes are on the crystal's structure and ground state.", "The gap in r²SCAN+rVV10 is typically 20 to 30% too narrow, by our tests."], "values": {"electron_mass_mₑ": 1.3, "electron_masses_by_direction_mₑ": {"at 3° from c": 0.48, "at 3° from the normal to the bc plane": 7.1, "along b": 19}, "electron_density_of_states_mass_mₑ": 2.8, "effective_density_of_conduction_states_at_300_K_per_cm3": 1.2e+20, "conduction_bottom_at": "zone-boundary point k = (1, 0, 0)", "distance_to_the_next_conduction_band_eV": 0.56, "hole_mass_mₑ": 0.78, "hole_masses_by_direction_mₑ": {"along c": 0.28, "along b": 3.6, "normal to the bc plane": 21}, "hole_density_of_states_mass_mₑ": 1.9, "effective_density_of_valence_states_at_300_K_per_cm3": 6.7e+19, "valence_top_at": "Γ", "distance_to_the_next_valence_band_eV": 0.19}, "structure": {"cell": {"a": 11.978, "b": 8.61, "c": 6.844, "beta": 95.26}, "sites": [["K", "8f", 0.1569, 0.1683, 0.2047], ["Ti", "4e", 0, 0.5848, 0.25], ["Se", "4e", 0, 0.8558, 0.25], ["Se", "8f", 0.1422, 0.4754, 0.4994]], "relaxed_in": "r²SCAN+rVV10", "starting_structure": "a calculated one, made by putting other elements into a structure from the Materials Project or the Crystallography Open Database and relaxing it with the learned potential PET-OMat"}, "ground_state": {"method": "r²SCAN+rVV10", "program": "dft", "energy_above_hull_meV_per_atom": 0, "magnetic_order": "none"}, "run_times": {"this_property": ["r²SCAN+rVV10 single point with band energies, 6 runs (12 atoms, 30 k-points): from 4 s (bands at 48 k-points) to 36 s (bands at 320 k-points) on 16 vCPUs, summing to 2.6 min.", "BoltzTraP2, band interpolation and Boltzmann transport (12 atoms, 4 bands, 727 irreducible k-points): 22 s on 4 vCPUs (AMD EPYC).", "Together these used 44 vCPU-minutes."]}}